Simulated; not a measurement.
{"formula": "NaTi3Bi5", "space_group": "P6/mmm", "property": "electric field gradients and quadrupole couplings", "method": {"name": "r²SCAN+rVV10", "program": "dft", "known_error": "In our tests on 74 crystals, 83 quadrupole couplings of various elements lay typically 10% from the measured ones, and within 25% four times in five, though small ones can be far off."}, "notes": ["The gradients are for atoms at rest. Vzz is the tensor's principal value of largest size. A coupling is the size of eQVzz/h, for the isotope's tabulated quadrupole moment Q (Stone, IAEA, INDC(NDS)-0833, 2021, and for Bi arXiv:2503.19488). A site's number counts its element's sites in the structure's order. The gradients are calculated with harder PAW data than usual, which can change the gradients at elements other than Bi by about a tenth.", "Spin–orbit coupling is left out, which can move the gradients at and beside Bi. In our tests it moved some heavy elements' by next to nothing, and Bi's in Bi₂Se₃ by over half."], "caution": "Some of these results are doubtful; see the notes after them.", "structure": {"cell": {"a": 5.726, "c": 9.001}, "sites": [["Na", "1a", 0, 0, 0], ["Ti", "3g", 0.5, 0, 0.5], ["Bi", "1b", 0, 0, 0.5], ["Bi", "4h", "1/3", "2/3", 0.2253]], "relaxed_in": "r²SCAN+rVV10", "starting_structure": "a calculated one from the Open Quantum Materials Database"}, "values": {"sites": {"Na": {"Vzz_1e21_V_per_m2": 0.11, "asymmetry": 0.0, "isotope": "23Na", "quadrupole_coupling_size_MHz": 0.284, "highest_NQR_line_MHz": 0.142}, "Ti": {"Vzz_1e21_V_per_m2": -6.03, "asymmetry": 0.48, "isotope": "49Ti", "quadrupole_coupling_size_MHz": 36.0, "highest_NQR_line_MHz": 7.53}, "Bi1": {"Vzz_1e21_V_per_m2": 88.5, "asymmetry": 0.0, "Vzz_axis": "along c", "isotope": "209Bi", "quadrupole_coupling_size_MHz": 903, "highest_NQR_line_MHz": 150}, "Bi2": {"Vzz_1e21_V_per_m2": -75.8, "asymmetry": 0.0, "Vzz_axis": "along c", "isotope": "209Bi", "quadrupole_coupling_size_MHz": 774, "highest_NQR_line_MHz": 129}}}, "ground_state": {"method": "r²SCAN+rVV10", "program": "dft", "energy_above_hull_meV_per_atom": 42, "magnetic_order": "none"}, "notes_on_the_results": {"notes": ["By Löwdin's projections, Bi1's p orbital along the axis of Vzz holds 1.07 electrons, and the two across it 1.32 each on average; Bi2's p orbital along the axis of Vzz holds 1.37 electrons, and the two across it 1.05 each on average. These counts move charge from anions to cations, so they compare only between sites with like neighbours, and to about 0.03 electron. In our tests such counts followed large changes of a gradient, but not always those of about 10%.", "At Na and Ti, a coarser mesh of k-points may change the gradient by up to a quarter, or by 0.04 × 10²¹ V/m² where it is small.", "The remaining notes are on the crystal's structure and ground state.", "Spin–orbit coupling takes the ground state's density of states at the Fermi level from 0.46 to 0.57 per eV per atom."]}, "run_times": {"this_property": ["r²SCAN+rVV10 single point with electric field gradients, 2 runs (9 atoms, 800 eV cutoff): 29 s (847 k-points) and 35 s (1,764 k-points) on 16 vCPUs (Intel Xeon).", "r²SCAN+rVV10 single point (9 atoms, 486 k-points): 16 s on 4 vCPUs (AMD EPYC).", "Together these used 18 vCPU-minutes."]}}